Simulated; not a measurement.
{"formula": "YAgSe2", "space_group": "P2_12_12_1", "property": "Seebeck coefficient against doping and temperature", "of": {"carriers": "holes"}, "method": {"name": "Boltzmann equation at a constant relaxation time, on r²SCAN's bands with spin–orbit coupling", "program": "The DFT code and BoltzTraP2 26.3.1", "known_error": "In our only tests with gaps over 1 eV in r²SCAN, on three oxides and TiCoSb, whose gaps reach 2.2 eV, it fell short of all 14 measured coefficients, typically by a third. Our checks add no k-points between the lines that a note describes, so a value can occasionally be off by several times what they show, above all where many bands cross near an edge, as in a supercell."}, "notes": ["Each mass is that of one parabolic band with as many holes and the same conductivity or Seebeck coefficient.", "The values without an axis are for grains of all orientations side by side.", "While one sign of carrier conducts, the coefficient depends on how the relaxation time changes with energy, and not on its length. The second set of values has scattering in proportion to the density of states, which in doped crystals missed measurements by more, nearly always falling short, and sometimes had the wrong sign.", "Doping only moves the Fermi level in the static crystal's bands, which is crude at 10²¹ per cm³. Phonon drag and polarons are left out, and whether the crystal can be so doped or so heated isn't calculated.", "The remaining notes are on the crystal's structure and ground state.", "A real form can lie above another if it is made at high pressure or temperature. DFT can also misrank two forms, as r²SCAN puts rutile above anatase, and hcp Co above bcc.", "r²SCAN puts Cu's and Ag's filled d levels too high, so such a compound's gap is typically 0.6 to 1.1 eV too narrow, and can close."], "caution": "Some of these results are doubtful; see the notes after them.", "values": {"net_doping_per_cm3": [1e+18, 1e+19, 1e+20, 1e+21], "seebeck_coefficient_microvolt_per_K": {"300 K": [428, 236, 81, 31], "600 K": [521, 325, 148, 66], "900 K": [589, 393, 209, 102]}, "seebeck_coefficient_with_scattering_by_density_of_states_microvolt_per_K": {"300 K": [380, 190, 45, -14], "600 K": [463, 267, 88, -23], "900 K": [515, 317, 129, -11]}, "seebeck_coefficient_by_axis_microvolt_per_K": {"a": {"300 K": [431, 238, 85, 35], "600 K": [530, 334, 160, 70], "900 K": [603, 407, 224, 106]}, "b": {"300 K": [428, 235, 82, 33], "600 K": [522, 326, 150, 73], "900 K": [593, 396, 214, 112]}, "c": {"300 K": [427, 234, 78, null], "600 K": [513, 317, 136, null], "900 K": [571, 374, 188, null]}}, "conductivity_over_relaxation_time_1e18_per_ohm_m_s": {"300 K": [0.045, 0.45, 4.1, 22], "600 K": [0.041, 0.4, 3.7, 21], "900 K": [0.034, 0.34, 3.1, 19]}, "conductivity_over_relaxation_time_by_axis_1e18_per_ohm_m_s": {"a": {"300 K": [0.033, 0.33, 3.1, 22], "600 K": [0.031, 0.3, 2.9, 20], "900 K": [0.027, 0.27, 2.5, 18]}, "b": {"300 K": [0.059, 0.59, 5.3, 29], "600 K": [0.053, 0.53, 4.8, 28], "900 K": [0.045, 0.45, 4.1, 26]}, "c": {"300 K": [0.044, 0.43, 3.8, null], "600 K": [0.038, 0.38, 3.3, null], "900 K": [0.03, 0.29, 2.6, null]}}, "undoped_seebeck_coefficient_microvolt_per_K": {"900 K": 99}, "undoped_seebeck_coefficient_with_scattering_by_density_of_states_microvolt_per_K": {"900 K": 644}, "undoped_seebeck_coefficient_by_axis_microvolt_per_K": {"a": {"900 K": -415}, "b": {"900 K": 478}, "c": {"900 K": 626}}, "undoped_conductivity_over_relaxation_time_1e18_per_ohm_m_s": {"900 K": 0.00039}, "undoped_conductivity_over_relaxation_time_by_axis_1e18_per_ohm_m_s": {"a": {"900 K": 0.00053}, "b": {"900 K": 0.00039}, "c": {"900 K": 0.00023}}, "undoped_carriers_of_each_sign_per_cm3": {"900 K": 6500000000000000.0}, "fermi_level_below_the_valence_band_top_eV": {"300 K": [-0.06, 0.0, 0.12, 0.39], "600 K": [-0.19, -0.06, 0.09, 0.36], "900 K": [-0.34, -0.16, 0.04, 0.32]}, "conductivity_mass_in_electron_masses": {"300 K": [0.62, 0.63, 0.69, 1.3], "600 K": [0.69, 0.7, 0.77, 1.4], "900 K": [0.83, 0.84, 0.91, 1.5]}, "seebeck_mass_in_electron_masses": {"300 K": [0.6, 0.6, 0.61, 1.0], "600 K": [0.62, 0.62, 0.65, 1.1], "900 K": [0.7, 0.71, 0.75, 1.2]}, "highest_power_factor_over_relaxation_time_1e10_W_per_m_K2_s": {"300 K": 3.1, "600 K": 9.0, "900 K": 19}, "doping_at_that_power_factor_per_cm3": {"300 K": 4e+19, "600 K": 1e+21, "900 K": 1e+21}, "seebeck_coefficient_at_that_power_factor_microvolt_per_K": {"300 K": 139, "600 K": 66, "900 K": 102}, "with_a_coefficient_of_at_least_100_microvolt_per_K": {"highest_power_factor_over_relaxation_time_1e10_W_per_m_K2_s": {"600 K": 8.1}, "doping_at_that_power_factor_per_cm3": {"600 K": 1e+20}, "seebeck_coefficient_at_that_power_factor_microvolt_per_K": {"600 K": 139}}, "gap_of_these_bands_eV": 1.57}, "structure": {"cell": {"a": 4.243, "b": 6.821, "c": 13.787}, "sites": [["Ag", "4a", 0.005, 0.2051, 0.3743], ["Y", "4a", 0.2302, 0.7055, 0.3725], ["Se", "4a", 0.2305, 0.5905, 0.7262], ["Se", "4a", 0.2349, 0.991, 0.5258]], "relaxed_in": "r²SCAN", "starting_structure": "a calculated one from the Materials Project"}, "ground_state": {"method": "r²SCAN", "program": "dft", "energy_above_hull_meV_per_atom": 10, "magnetic_order": "none"}, "notes_on_the_results": {"notes": ["The bands have a gap of 1.57 eV, against a gap of 1.57 eV without spin–orbit coupling.", "The sums count the calculated bands' states within 1.2 eV of the band edges, with BoltzTraP2's limit on the Fermi function's argument (fd._FD_XMAX) set to 60. For the second set, our script finds the mean squared velocity at each energy in bins of 0.005 meV, on up to eight randomly shifted k-meshes.", "BoltzTraP2 interpolated the bands from 630 k-points that symmetry leaves distinct, and misses further points near the edges by about 1 meV. The crystal's lattice planes lie up to 13.8 Å apart, so each k-point near a band edge was put on a line of 16 across the zone, at right angles to those planes. As a check, the sums were repeated with lines of half as many, and with a Fourier series that is smoother from one line to the next, each time with other random shifts. That changes the given tables of Seebeck coefficients and conductivities by 4% or less, with a coefficient's size taken as at least 86 μV/K and at most 500. Any that it changes by over 5%, or doesn't give, is null, as is an axis's coefficient wherever its conductivity is. So is any mass or power factor that rests on one, or itself changes by over 10%, or whose best doping isn't settled.", "The undoped values hang on the gap, and the coefficient above all on the assumption that electrons and holes have the same relaxation time. At 900 K they hold only for a perfect crystal, since a real one's defects can outnumber so few carriers. At 300 and 600 K so few carriers cross the gap that they aren't given.", "The highest power factor is sought among the dopings of 10¹⁷ to 10²¹ per cm³ that give the coefficient the carriers' own sign, and leave the Fermi level within 0.5 eV of the gap. At 600 and 900 K it is still rising at one of those limits. At 600 K its coefficient is under 100 μV/K in size, so the carriers' own conduction of heat would leave a poor thermoelectric.", "The remaining notes are on the crystal's structure and ground state.", "The crystal lies 10 meV per atom above another structure of this formula, one built by analogy with a form of YAgTe₂, in space group P-42_1m."]}, "run_times": {"this_property": ["r²SCAN+SOC single point with band energies, 3 runs (16 atoms, 24 k-points): from 69 s (bands at 30 k-points) to 5.8 min (bands at 89 k-points) on 16 vCPUs (Intel Xeon), summing to 10 min.", "r²SCAN+SOC single point with band energies, 3 runs (16 atoms, 24 k-points): from 2.2 min to 8.8 min (both of those: bands at 149 k-points) on 16 vCPUs (Intel Xeon), summing to 20 min.", "BoltzTraP2, band interpolation and Boltzmann transport, 3 runs (16 atoms, 28 bands): from 47 s (340 irreducible k-points) to 67 s (630 irreducible k-points) on 4 vCPUs (AMD EPYC), summing to 2.9 min.", "Together these used 8.1 vCPU-hours."]}}